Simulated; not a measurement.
{"formula": "LiCaAlF6", "space_group": "P-31c", "property": "the elastic constants, and the bulk, shear and Young's moduli", "method": {"name": "small strains, starting from the crystal as relaxed in optB88-vdW", "program": "VASP 6.6.1", "run_in": "optB88-vdW", "as_run": ["VASP strained the relaxed crystal, in optB88-vdW."], "in_general": "The cell is strained slightly along each independent direction, its atoms are relaxed, and the elastic constants are read from the stresses, in the ground state's own method and magnetic order. The moduli are Hill's means for a dense polycrystal at 0 K. They say how a perfect crystal gives at first, and nothing of when it yields or breaks. Our DFT code, VASP or ABINIT gives the forces and stresses, and our own scripts fit the constants to them. Outside our DFT code they also relax the atoms, and they correct VASP's stress for its cutoff."}, "notes": ["VASP strained the relaxed crystal, in optB88-vdW."], "structure": {"cell": {"a": 5.026, "c": 9.635}, "sites": [["Li", "2c", "1/3", "2/3", 0.25], ["Ca", "2b", 0, 0, 0], ["Al", "2d", "2/3", "1/3", 0.25], ["F", "12i", 0.0276, 0.375, 0.6423]], "relaxed_in": "optB88-vdW", "starting_structure": "a measured one from the Crystallography Open Database"}, "values": {"bulk_modulus_in_GPa": 72, "shear_modulus_in_GPa": 39, "Young's_modulus_in_GPa": 98}, "notes_on_the_results": {"notes": ["Elastic constants in GPa (atoms relaxed under strains of about 1%, x along a and y in the plane of a and b): C₁₁ = 121, C₁₂ = 43.3, C₁₃ = 52.7, C₃₃ = 108, C₄₄ = 52.5, C₁₅ = 18.8.", "A polycrystal, by Hill's mean: bulk modulus 72.0 GPa, shear modulus 38.5 GPa, Young's modulus 98.0 GPa, Poisson's ratio 0.27."]}, "run_times": {"this_calculation": ["The learned potential PET-OMat, finite-difference Hessian to precondition DFT's relaxation, 5 runs (18 atoms): 10 to 13 s each on 4 vCPUs (AMD EPYC), summing to 60 s.", "VASP, optB88-vdW relaxation in a fixed cell for the elastic constants, 5 runs (18 atoms, 108 k-points): from 91 s (2 steps) to 3.8 min (3 steps) on 32 vCPUs, summing to 13 min.", "Together these used 7.2 vCPU-hours."]}}